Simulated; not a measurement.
{"formula": "In6S7", "space_group": "P2_1/m", "property": "point defect", "of": {"defect": "P on S's site", "site": ["S", "2e", 0.2381, 0.25, 0.2286]}, "method": {"name": "DD-RSH-CAM supercell at one k-point, with the atoms held where r²SCAN left them after a search in PBEsol, and corrected for its size", "program": "VASP 6.6.1, with our DFT code for the band gap and the permittivities, and pydefect 0.10.1 for the correction", "known_error": "Four deep acceptors' levels were 0.4 to 1.2 eV deeper than measured."}, "notes": ["Those differ slightly, which adds to the error of any difference between the runs, and can by itself fail a check.", "Only the nearest neighbours are listed, so longer bonds may be left out."], "caution": "Some of these results are doubtful; see the notes after them.", "structure": {"cell": {"a": 9.168, "b": 3.906, "c": 17.39, "beta": 101.98}, "sites": [["In", "2e", 0.0239, 0.25, 0.1035], ["In", "2e", 0.0711, 0.25, 0.6238], ["In", "2e", 0.327, 0.25, 0.9689], ["In", "2e", 0.4719, 0.25, 0.7768], ["In", "2e", 0.6442, 0.25, 0.4531], ["In", "2e", 0.8172, 0.25, 0.6875], ["S", "2e", 0.1163, 0.25, 0.8485], ["S", "2e", 0.1671, 0.25, 0.4971], ["S", "2e", 0.2381, 0.25, 0.2286], ["S", "2e", 0.537, 0.25, 0.0894], ["S", "2e", 0.5583, 0.25, 0.5898], ["S", "2e", 0.7511, 0.25, 0.324], ["S", "2e", 0.8313, 0.25, 0.9675]], "relaxed_in": "r²SCAN", "starting_structure": "a measured one from the Crystallography Open Database"}, "values": {"host_band_gap_eV": 0.93, "further_charges_may_be_stable": true}, "ground_state": {"method": "r²SCAN", "program": "our DFT code", "energy_above_hull_meV_per_atom": 23, "magnetic_order": "none"}, "notes_on_the_results": {"notes": ["Charges from +3 to −1 were calculated, in a supercell of 78 atoms whose images lie 10.0 Å apart. There, at one mean-value k-point, away from Γ, VASP relaxed 17 defect structures with PBEsol, and then, with r²SCAN, the best at each charge that the defect held. A relaxation stops, often at its first step in the second functional, once it is predicted to gain under 4 meV more in the first or 8 meV in the second, and that gain is counted. One that runs out of steps may have up to 50 meV left. The size correction (after Kumagai and Oba) uses a static permittivity of 20 to 69 by axis, from our DFT code's perturbation theory with r²SCAN. That functional gives this crystal a direct gap of only 0.46 eV, so the permittivity is a rough one, from a coarse k-mesh that avoids the points of high symmetry. Of three sites it is on the one that is lowest at a charge of −1, by 0.03 and 0.07 eV in PBEsol. Its other charges were started only there, and on another site its levels may differ. Of the seven sites that S has, only three were calculated.", "VASP then ran DD-RSH-CAM on five of the defect's structures and on the perfect cell, with the atoms held. Those are the states that were stable in r²SCAN or might become so, and the hybrid hasn't tested any other charge. The valence-band top is the perfect cell's highest level, moved by r²SCAN's step from its k-point to the true top, and the gap of 0.9 eV is DD-RSH-CAM's by our DFT code. DD-RSH-CAM's share of exact exchange falls from 100% at short range to 11% at long range, which is the inverse of the crystal's electronic permittivity, and is half way between at 0.4 Å.", "As the Fermi level rises through the gap, the defect's charge goes from +3 to −1. (+3/−1) lies 0.30 eV above the valence-band top and 0.63 eV below the conduction-band bottom. It takes more than one electron at once (negative U), and there the charge +2 lies 0.10 eV higher, +1 lies 0.44 eV higher and 0 lies 0.09 eV higher.", "Counting from the valence-band top, the study from r²SCAN's energies, in HSE06's gap of 0.8 eV, has (+3/−1) at 0.24 eV. That puts (+3/−1) 0.57 eV below HSE06's conduction-band bottom. Not all of that study's levels are settled.", "At a charge of −1, it has 3 In at 2.55 Å, where S had 3 In at 2.55 to 2.61 Å. At a charge of +3, it has 4 In at 2.54 to 2.87 Å, where S had 3 In at 2.55 to 2.61 Å, and lies 0.3 Å off the site, and one In atom has moved 1.2 Å towards the defect's site.", "That near the valence-band top, and at so high a charge, (+3/−1) may not lie in the gap at all, given the error of the correction for the cell's size.", "The remaining notes are on the crystal's structure and ground state.", "In r²SCAN, a gap as narrow as this crystal's is often half the real one, or less."]}, "run_times": {"this_property": ["Our DFT code, r²SCAN DFPT permittivity and Born charges with their ground state (26 atoms, 72 k-points, further k-points of its own for the field's response): 3.6 min on 16 vCPUs (AMD EPYC).", "Our DFT code, RPA@r²SCAN dielectric matrix at one q-point with its ground state (26 atoms, 2 k-points, 2,541 empty bands, 100 eV screening cutoff): 2.3 min on 16 vCPUs (AMD EPYC).", "Our DFT code, DD-RSH-CAM single point (26 atoms, 30 k-points): 4.1 min on 32 vCPUs (AMD EPYC).", "Our DFT code, DD-RSH-CAM's screened stand-in single point with band energies (26 atoms, 30 k-points, bands at 2 k-points): 6.0 min on 32 vCPUs (AMD EPYC).", "Our DFT code, r²SCAN single point (26 atoms, 16 k-points): 12 s on 4 vCPUs (AMD EPYC).", "Our DFT code, r²SCAN single point (26 atoms, 72 k-points): 11 s on 16 vCPUs (AMD EPYC).", "Our DFT code, HSE06 single point with band energies (26 atoms, 30 k-points, bands at 2 k-points): 4.8 min on 32 vCPUs (AMD EPYC).", "Our DFT code, r²SCAN single point with band energies (26 atoms, 42 k-points, bands at 4 k-points): 11 s on 16 vCPUs (AMD EPYC).", "Our DFT code, r²SCAN DFPT permittivity and Born charges with their ground state (26 atoms, 18 k-points): 5.8 min on 16 vCPUs (AMD EPYC).", "Our DFT code, r²SCAN DFPT Γ-point phonons with their ground state (26 atoms, 18 k-points): 45 min on 16 vCPUs (AMD EPYC).", "pydefect, finite-size charge corrections, 23 runs: 2 to 4 s each on 4 vCPUs, summing to 69 s.", "Its runs, timed or not, include those on the perfect crystal, and the semilocal search for the defect's structures."]}}